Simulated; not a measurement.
{"formula": "VN", "space_group": "Fm-3m", "property": "the elastic constants, and the bulk, shear and Young's moduli, in a hybrid", "method": {"name": "small strains in a hybrid, starting from the crystal as relaxed in HSEsol", "program": "dft", "run_in": "HSEsol", "as_run": ["The DFT code strained the relaxed crystal in HSEsol. Its stresses aren't corrected for its coarse k-mesh, since r²SCAN may not hold this insulator's state."], "in_general": "The crystal is strained slightly along each independent direction, in the hybrid that relaxed it and its own magnetic order. Each cell's atoms are relaxed on a coarse k-mesh, and r²SCAN's change of stress on a fine one corrects for that, except in a magnetic or correlated insulator, or where a strain nearly closes r²SCAN's gap. The moduli are Hill's means at 0 K. The DFT code relaxes the crystal and each strained cell's atoms, and gives the stresses. Our own scripts combine them and fit the constants."}, "caution": "Some of these results are doubtful; see the notes after them.", "structure": {"cell": {"a": 4.144}, "sites": [["V", "4a", 0, 0, 0], ["N", "4b", 0.5, 0.5, 0.5]], "relaxed_in": "HSEsol", "starting_structure": "a measured one from the Crystallography Open Database"}, "values": {"bulk_modulus_in_GPa": 286, "shear_modulus_in_GPa": 201, "Young's_modulus_in_GPa": 489}, "notes_on_the_results": {"notes": ["The DFT code strained the relaxed crystal in HSEsol. Its stresses aren't corrected for its coarse k-mesh, since r²SCAN may not hold this insulator's state.", "Elastic constants in GPa (atoms relaxed under strains of about 1%, averaged over magnetic domains): C₁₁ = 700, C₁₂ = 79.4, C₄₄ = 149.", "A polycrystal, by Hill's mean: bulk modulus 286 GPa, shear modulus 201 GPa, Young's modulus 489 GPa, Poisson's ratio 0.22."]}, "run_times": {"this_calculation": ["HSEsol relaxation in a fixed cell for the elastic constants, 5 runs (8 atoms, 147 k-points, spin-polarised): from 65 s (3 steps) to 2.9 h (6 steps) on 16 vCPUs (AMD EPYC), summing to 3.1 h."]}}